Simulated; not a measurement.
{"formula": "C6H13N15O5", "space_group": "P-1", "property": "spin–orbit splittings at the band edges", "method": {"name": "r²SCAN with spin–orbit coupling", "program": "dft", "known_error": "In our tests on 11 semiconductors with no atom heavier than tellurium, r²SCAN's split-off energies were typically 5% under the measured ones (in Carrier and Wei, arXiv:cond-mat/0403409), while its gaps are usually too narrow, and its spin splittings have had only one test against measurement (Sakano et al., arXiv:1205.3005)."}, "notes": ["The bands, and so the gap, were made self-consistent with spin–orbit coupling, with no atom moved.", "The crystal has an inversion, which with time reversal keeps every level twofold, so no band's spins are split.", "Coordinates of k are in the reciprocal axes of the conventional cell.", "The remaining notes are on the crystal's structure and ground state.", "In a crystal of molecules, the gap in r²SCAN+rVV10 was typically 35 to 45% narrower than by G₀W₀ in our tests."], "values": {"r²SCAN_gap_without_the_coupling_eV": 3.03, "r²SCAN_gap_with_the_coupling_eV": 3.03, "valence_top_at": "zone-boundary point k = (0, 0.5, 0)", "conduction_bottom_at": "near k = (0.4, 0.25, −0.33)", "valence_spin_splitting_meV": 0, "valence_spin_splitting_coefficient_α_eV_Å": 0, "conduction_spin_splitting_meV": 0, "conduction_spin_splitting_coefficient_α_eV_Å": 0}, "structure": {"cell": {"a": 8.066, "b": 8.427, "c": 11.184, "alpha": 102.68, "beta": 96.73, "gamma": 108.98}, "sites": [["C", "2i", 0.008, 0.2085, 0.2312], ["C", "2i", 0.0661, 0.5495, 0.7028], ["C", "2i", 0.0714, 0.7446, 0.8846], ["C", "2i", 0.2487, 0.0194, 0.8807], ["C", "2i", 0.3369, 0.7964, 0.4599], ["C", "2i", 0.4667, 0.7017, 0.6245], ["H", "2i", 0.0178, 0.2878, 0.0512], ["H", "2i", 0.0475, 0.3566, 0.4273], ["H", "2i", 0.0863, 0.0457, 0.7371], ["H", "2i", 0.1397, 0.2002, 0.2318], ["H", "2i", 0.1676, 0.5274, 0.8768], ["H", "2i", 0.2468, 0.9945, 0.5098], ["H", "2i", 0.2578, 0.6102, 0.0997], ["H", "2i", 0.2853, 0.9291, 0.0362], ["H", "2i", 0.3339, 0.4643, 0.0989], ["H", "2i", 0.3411, 0.9293, 0.6336], ["H", "2i", 0.3786, 0.261, 0.8672], ["H", "2i", 0.4315, 0.595, 0.4344], ["H", "2i", 0.4549, 0.2111, 1.0037], ["O", "2i", 0.1753, 0.9616, 0.3346], ["O", "2i", 0.1758, 0.2123, 0.5529], ["O", "2i", 0.1915, 0.799, 0.1606], ["O", "2i", 0.1982, 0.3156, 0.7529], ["O", "2i", 0.2789, 0.5161, 0.0431], ["N", "2i", 0.0124, 0.3473, 0.3345], ["N", "2i", 0.0842, 0.4267, 0.611], ["N", "2i", 0.1123, 0.5921, 0.8272], ["N", "2i", 0.1233, 0.9604, 0.775], ["N", "2i", 0.1563, 0.3161, 0.6422], ["N", "2i", 0.222, 0.8436, 0.2777], ["N", "2i", 0.2278, 0.8996, 0.9447], ["N", "2i", 0.3032, 0.7569, 0.3325], ["N", "2i", 0.3053, 0.9174, 0.5407], ["N", "2i", 0.3779, 0.1731, 0.9159], ["N", "2i", 0.4132, 0.6926, 0.5012], ["N", "2i", 0.4311, 0.3614, 0.2169], ["N", "2i", 0.4604, 0.8195, 0.7239], ["N", "2i", 0.4676, 0.4127, 0.3422], ["N", "2i", 0.4731, 0.2243, 0.1781]], "relaxed_in": "r²SCAN+rVV10", "starting_structure": "a measured one from the Crystallography Open Database"}, "ground_state": {"method": "r²SCAN+rVV10", "program": "dft", "energy_above_hull_meV_per_atom": 306, "magnetic_order": "none"}, "notes_on_the_results": {"notes": ["Without the coupling, neither edge is a threefold level that lies clear of the other bands, so no split-off energy is given."]}, "run_times": {"this_property": ["r²SCAN single point, 2 runs (78 atoms): 11 s (18 k-points) and 11 s (60 k-points) on 16 vCPUs.", "r²SCAN single point with band energies, 3 runs (78 atoms, 18 k-points): from 15 s (bands at 74 k-points) to 46 s (bands at 98 k-points) on 16 vCPUs, summing to 77 s.", "r²SCAN+SOC single point with band energies (78 atoms, 18 k-points, with a search for the band edges over many further k-points): 54 s on 16 vCPUs (Intel Xeon).", "Together these used 41 vCPU-minutes."]}}